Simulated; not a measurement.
{"formula": "Zn7(SO4)2(OH)10", "space_group": "P-1", "property": "electric field gradients and quadrupole couplings", "method": {"name": "r²SCAN", "program": "dft", "known_error": "In our tests on 74 crystals, 83 quadrupole couplings of various elements lay typically 10% from the measured ones, and within 25% four times in five, though small ones can be far off."}, "notes": ["The gradients are for atoms at rest. Vzz is the tensor's principal value of largest size. A coupling is the size of eQVzz/h, for the isotope's tabulated quadrupole moment Q (Stone, IAEA, INDC(NDS)-0833, 2021). A site's number counts its element's sites in the structure's order.", "Our tests had no ²H. Where water or a CH₃, NH₃ or NH₄ group turns, a measured coupling is an average, and can be far smaller.", "The remaining notes are on the crystal's structure and ground state.", "The gap in r²SCAN is typically 20 to 30% too narrow, by our tests."], "values": {"sites": {"Zn1": {"Vzz_1e21_V_per_m2": 9.13, "asymmetry": 0.52, "Vzz_axis": "at 88° to its shortest bond (to O)", "isotope": "67Zn", "quadrupole_coupling_size_MHz": 26.9, "highest_NQR_line_MHz": 7.71}, "Zn2": {"Vzz_1e21_V_per_m2": 2.41, "asymmetry": 0.79, "Vzz_axis": "at 84° to its shortest bond (to O)", "isotope": "67Zn", "quadrupole_coupling_size_MHz": 7.11, "highest_NQR_line_MHz": 1.95}, "Zn3": {"Vzz_1e21_V_per_m2": 5.39, "asymmetry": 0.23, "Vzz_axis": "at 74° to its shortest bond (to O)", "isotope": "67Zn", "quadrupole_coupling_size_MHz": 15.9, "highest_NQR_line_MHz": 4.72}, "Zn4": {"Vzz_1e21_V_per_m2": -7.91, "asymmetry": 0.4, "Vzz_axis": "towards a neighbouring O", "isotope": "67Zn", "quadrupole_coupling_size_MHz": 23.3, "highest_NQR_line_MHz": 6.79}, "H1": {"Vzz_1e21_V_per_m2": 3.63, "asymmetry": 0.05, "isotope": "2H", "quadrupole_coupling_size_MHz": 0.251, "highest_NQR_line_MHz": 0.192}, "H2": {"Vzz_1e21_V_per_m2": 4.0, "asymmetry": 0.02, "isotope": "2H", "quadrupole_coupling_size_MHz": 0.277, "highest_NQR_line_MHz": 0.209}, "H3": {"Vzz_1e21_V_per_m2": 4.03, "asymmetry": 0.02, "isotope": "2H", "quadrupole_coupling_size_MHz": 0.278, "highest_NQR_line_MHz": 0.21}, "H4": {"Vzz_1e21_V_per_m2": 3.83, "asymmetry": 0.03, "isotope": "2H", "quadrupole_coupling_size_MHz": 0.265, "highest_NQR_line_MHz": 0.2}, "H5": {"Vzz_1e21_V_per_m2": 3.52, "asymmetry": 0.04, "isotope": "2H", "quadrupole_coupling_size_MHz": 0.243, "highest_NQR_line_MHz": 0.185}, "S": {"Vzz_1e21_V_per_m2": -2.76, "asymmetry": 0.63, "isotope": "33S", "quadrupole_coupling_size_MHz": 4.63, "highest_NQR_line_MHz": 2.46}, "O1": {"Vzz_1e21_V_per_m2": 13.0, "asymmetry": 0.16, "isotope": "17O", "quadrupole_coupling_size_MHz": 8.03, "highest_NQR_line_MHz": 2.4}, "O2": {"Vzz_1e21_V_per_m2": 8.54, "asymmetry": 0.57, "isotope": "17O", "quadrupole_coupling_size_MHz": 5.29, "highest_NQR_line_MHz": 1.5}, "O3": {"Vzz_1e21_V_per_m2": 9.54, "asymmetry": 0.3, "isotope": "17O", "quadrupole_coupling_size_MHz": 5.91, "highest_NQR_line_MHz": 1.74}, "O4": {"Vzz_1e21_V_per_m2": 10.2, "asymmetry": 0.16, "isotope": "17O", "quadrupole_coupling_size_MHz": 6.32, "highest_NQR_line_MHz": 1.89}, "O5": {"Vzz_1e21_V_per_m2": 13.0, "asymmetry": 0.18, "isotope": "17O", "quadrupole_coupling_size_MHz": 8.08, "highest_NQR_line_MHz": 2.41}, "O6": {"Vzz_1e21_V_per_m2": 9.72, "asymmetry": 0.52, "isotope": "17O", "quadrupole_coupling_size_MHz": 6.02, "highest_NQR_line_MHz": 1.72}, "O7": {"Vzz_1e21_V_per_m2": 8.54, "asymmetry": 0.45, "isotope": "17O", "quadrupole_coupling_size_MHz": 5.29, "highest_NQR_line_MHz": 1.53}, "O8": {"Vzz_1e21_V_per_m2": 13.8, "asymmetry": 0.08, "isotope": "17O", "quadrupole_coupling_size_MHz": 8.54, "highest_NQR_line_MHz": 2.56}, "O9": {"Vzz_1e21_V_per_m2": 13.8, "asymmetry": 0.43, "isotope": "17O", "quadrupole_coupling_size_MHz": 8.57, "highest_NQR_line_MHz": 2.49}}}, "structure": {"cell": {"a": 5.452, "b": 8.013, "c": 8.941, "alpha": 67.11, "beta": 85.32, "gamma": 84.61}, "sites": [["Zn", "1a", 0, 0, 0], ["Zn", "2i", -0.0009, 0.6584, 0.332], ["Zn", "2i", 0.4605, 0.6512, 0.6066], ["Zn", "2i", 0.4963, 0.8127, 0.1883], ["H", "2i", 0.1089, 0.3222, 0.4009], ["H", "2i", 0.2297, -0.0064, 0.7445], ["H", "2i", 0.2248, 0.6607, 0.0631], ["H", "2i", 0.2163, 0.8929, 0.4005], ["H", "2i", 0.253, 0.4458, 0.8498], ["S", "2i", 0.2848, 0.221, 0.1766], ["O", "2i", 0.0879, 0.1553, 0.3037], ["O", "2i", 0.1855, 0.402, 0.4401], ["O", "2i", 0.196, 0.0893, 0.7857], ["O", "2i", 0.1988, 0.7513, 0.1107], ["O", "2i", 0.2326, 0.4073, 0.0639], ["O", "2i", 0.2898, 0.7751, 0.4065], ["O", "2i", 0.2966, 0.435, 0.7453], ["O", "2i", 0.3189, 0.0979, 0.0827], ["O", "2i", 0.4767, 0.7961, 0.7435]], "relaxed_in": "r²SCAN", "starting_structure": "a calculated one from the Materials Project"}, "ground_state": {"method": "r²SCAN", "program": "dft", "energy_above_hull_meV_per_atom": 0, "magnetic_order": "none"}, "run_times": {"this_property": ["r²SCAN single point with electric field gradients (37 atoms, 112 k-points): 15 s on 16 vCPUs (AMD EPYC)."]}}